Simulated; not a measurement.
{"formula": "Zr2TiZnN", "space_group": "P4/mmm", "property": "magnetic moments under pressure", "method": {"name": "r²SCAN, from cells of slightly less and more volume with the shape and atoms relaxed, at 0 K", "program": "dft", "known_error": "In our tests of r²SCAN on three strongly magnetic metals, the net moment's fall with pressure was within 12% of the measured one in two of them, but three times too small in YFe₂, and in 29 crystals whose d ln m/d ln V was 1 or more, another meta-GGA found no magnetic order in half, and typically differed by a factor of two in the rest."}, "notes": ["The remaining notes are on the crystal's structure and ground state.", "r²SCAN can give a metal moments that are too large, or that the real one lacks, and can choose the wrong order."], "caution": "The crystal's structure or ground state is in some doubt; see the notes after the results.", "structure": {"cell": {"a": 4.491, "c": 4.023}, "sites": [["Zr", "2e", 0, 0.5, 0.5], ["Ti", "1a", 0, 0, 0], ["Zn", "1c", 0.5, 0.5, 0], ["N", "1b", 0, 0, 0.5]], "relaxed_in": "r²SCAN", "starting_structure": "a calculated one from the Alexandria database"}, "values": {"log_moment_slope_with_log_volume": 1.52, "hydrostatic_bulk_modulus_GPa": 153}, "ground_state": {"method": "r²SCAN", "program": "dft", "energy_above_hull_meV_per_atom": 59, "magnetic_order": "ferromagnetic", "kind_of_order_is_decided_in_this_method": false}, "notes_on_the_results": {"notes": ["With 2% less and more volume (steps of 0.02 in ln V), and the shape and atoms relaxed, in the same magnetic order, the pressure changes by +3.18 and −2.93 GPa, which is a bulk modulus of 153 GPa. Each 1% of volume changes a by 0.36% and c by 0.29%.", "The integral of the spin density's size, which is 0.22 μB per atom, changes by −3.21% when squeezed and by +2.86% when stretched, so d ln m/d ln V is 1.52. The net moment changes by −0.023 and +0.019 μB per formula unit.", "The remaining notes are on the crystal's structure and ground state.", "The magnetic order is undecided, since the lowest states are too close to rank with confidence."]}, "run_times": {"this_property": ["r²SCAN relaxation in a fixed cell, 5 runs (5 atoms, 1,024 k-points, spin-polarised, 1 step): 5 to 16 s each on 16 vCPUs, summing to 50 s."]}}